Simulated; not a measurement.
{"formula": "C12H8CdN10S2", "space_group": "Aea2", "property": "relaxed structure and formation energy", "method": {"name": "r²SCAN+rVV10", "program": "dft", "known_error": "On molecular and organic crystals with hydrogen in our tests, none with a Hubbard U, it put 14 formation energies 0.1 eV per atom below their measured enthalpies, and made volumes 5% too small, on average. Its competing phases and elements may have used any of our builds. Put on one zero, their energies agreed within 0.13 meV per atom in nine of ten, but about one magnetic run in fifty ended in another state."}, "notes": ["The hull is built from a list of measured and predicted phases of these elements, in the same method. Most of those were relaxed by a learned potential and then loosely by DFT, which in a few left the potential's cell as it was.", "The formation energy leaves out zero-point energy, which matters with so much hydrogen.", "An organic compound can lie far above the hull and still keep, since its bonds change only over high barriers.", "The groups are judged by their atoms' distances, and leave out bonds to metals.", "A label such as C1 counts that element's sites, in the structure's order.", "The formation energy is relative to hcp Cd, graphite, N₂ molecules, H₂ molecules and orthorhombic S₈.", "Our list of phases has no other structure of this formula, so none was compared.", "The gap in r²SCAN+rVV10 is typically 20 to 30% too narrow, by our tests."], "values": {"formation_energy_eV_per_atom": 0.065, "energy_above_hull_meV_per_atom": 256, "cohesive_energy_eV_per_atom": 4.98, "band_gap_eV": 2.43, "gap_is_direct": false, "least_direct_gap_eV": 2.51, "density_g_per_cm3": 1.92, "volume_Å3_per_atom": 12.27, "magnetic_order": "none", "covalent_groups_of_non_metals_per_formula_unit": {"C5H4N4": 2, "CNS": 2}, "dimensions_of_bonding": 2, "is_polar": true, "nearest_neighbours_Å": {"C–H": 1.08, "C–N": 1.18, "C–S": 1.61, "Cd–N": 2.27}, "neighbours": {"Cd": "6 N (2 at 2.27, 2 at 2.35 and 2 at 2.43 Å) [CdN₆ octahedron, angles 83 to 95°]", "C1 and C5": "1 H at 1.08 to 1.09 Å, 1 N at 1.33 to 1.35 Å and 1 C at 1.37 to 1.40 Å (N–C–C 116 to 124°)", "C2": "1 H at 1.08 Å and 2 C at 1.37 and 1.40 Å (C–C–C 119°)", "C3": "1 N at 1.18 Å and 1 S at 1.61 Å (N–C–S 179°)", "C4": "3 N (1 at 1.32, 1 at 1.34 and 1 at 1.38 Å)", "C6": "1 H at 1.08 Å and 2 N at 1.33 and 1.34 Å (N–C–N 115°)", "N1": "2 C at 1.32 and 1.33 Å (116° apart)", "N2": "1 C at 1.33 Å, 1 N at 1.35 Å (C–N–N 103°) and 1 Cd at 2.43 Å", "N3": "2 C at 1.34 Å (104° apart) and 1 Cd at 2.35 Å", "N4": "1 C at 1.18 Å and 1 Cd at 2.27 Å (C–N–Cd 136°)", "N5": "2 C at 1.35 and 1.38 Å and 1 N at 1.35 Å", "H1, H2, H3 and H4": "1 C at 1.08 to 1.09 Å", "S": "1 C at 1.61 Å"}, "lowest_mixture_of_other_formulas": [{"formula": "C3H6N6", "space_group": "P2_1/c", "share_of_atoms": 0.485, "formation_energy_eV_per_atom": -0.23}, {"formula": "C", "share_of_atoms": 0.267}, {"formula": "N2", "space_group": "P4_2/mnm", "share_of_atoms": 0.097, "formation_energy_eV_per_atom": -0.047, "structure_is_from": "the Materials Project"}, {"formula": "(NH4)2S5", "space_group": "P2_1/c", "share_of_atoms": 0.091, "formation_energy_eV_per_atom": -0.3, "structure_is_from": "the Materials Project"}, {"formula": "CdS", "space_group": "P6_3mc", "share_of_atoms": 0.061, "formation_energy_eV_per_atom": -0.786, "structure_is_from": "the Materials Project"}], "energy_above_that_mixture_meV_per_atom": 256}, "structure": {"cell": {"a": 8.425, "b": 18.765, "c": 10.245}, "sites": [["Cd", "4a", 0, 0, -0.0037], ["C", "8b", 0.1179, 0.178, 0.165], ["C", "8b", 0.1682, 0.2403, 0.221], ["C", "8b", 0.191, 0.3987, 0.0097], ["C", "8b", 0.2031, 0.1186, 0.8096], ["C", "8b", 0.2178, 0.2379, 0.8209], ["C", "8b", 0.2498, 0.0123, 0.752], ["N", "8b", 0.1533, 0.1782, 0.8653], ["N", "8b", 0.1562, 0.0497, 0.1739], ["N", "8b", 0.1625, 0.0509, 0.8355], ["N", "8b", 0.1696, 0.4065, 0.5093], ["N", "8b", 0.1853, 0.1178, 0.2107], ["H", "8b", 0.0307, 0.1724, 0.0881], ["H", "8b", 0.1183, 0.2904, 0.1885], ["H", "8b", 0.1771, 0.2867, 0.8668], ["H", "8b", 0.2455, 0.4549, 0.2471], ["S", "8b", 0.0015, 0.3862, 0.0109]], "relaxed_in": "r²SCAN+rVV10", "before_relaxation": {"source": "a measured one from the Crystallography Open Database", "space_group": "Aea2", "cell": {"a": 8.38, "b": 19.526, "c": 10.357}, "sites": [["Cd", "4a", 0, 0, 0], ["C", "8b", 0.1277, 0.1708, 0.1634], ["C", "8b", 0.1791, 0.2306, 0.219], ["C", "8b", 0.1953, 0.3966, 0.0106], ["C", "8b", 0.1983, 0.1146, 0.8088], ["C", "8b", 0.2092, 0.2283, 0.8195], ["C", "8b", 0.2473, 0.0129, 0.7527], ["N", "8b", 0.1466, 0.1718, 0.8639], ["N", "8b", 0.16, 0.0479, 0.1758], ["N", "8b", 0.1601, 0.0495, 0.8381], ["N", "8b", 0.1713, 0.4116, 0.5086], ["N", "8b", 0.1921, 0.1132, 0.212], ["H", "8b", 0.0534, 0.1701, 0.0966], ["H", "8b", 0.14, 0.2724, 0.1902], ["H", "8b", 0.1777, 0.2695, 0.8568], ["H", "8b", 0.2416, 0.4654, 0.249], ["S", "8b", 0.01, 0.3738, 0.01]]}}, "measured": ["Measured at an unlisted temperature: a = 8.380 Å, b = 19.526 Å and c = 10.357 Å (CrystEngComm, 2010; COD 7209324). The relaxed volume is 4.4% smaller. In the measured cell, the relaxed fractional coordinates put every atom but H within 0.26 Å of its measured place, and every H within 0.40 Å. A measured place of H is often rough, above all where it was found with X-rays, which hardly see H and put it too near the atom that it is bonded to. One C atom's nearest N in the measured crystal lies at 1.16 Å, and in the relaxed one those two lie 1.18 Å apart. Either the calculation or the measurement may be at fault, since published coordinates are often much less sure than the cell."], "notes_on_the_results": {"notes": ["DFT reaches this structure both by itself and after a learned potential has taken the relaxation's first steps. No distortion of lower symmetry was looked for, except any that an order of spins or orbitals brings, so the crystal may be unstable against one.", "The strongest bonds, judged by their lengths, form layers, and the shortest contact between those is C–H at 2.56 Å. Between atoms other than H it is C–C at 3.43 Å.", "No moments survive from a start with parallel spins.", "The band gap is indirect, from the zone-boundary point k = (0.5, 0, 0) to the zone-boundary point k = (0, 1, 0). The least direct gap lies at the zone-boundary point k = (0, 1, 0). Here k is in the reciprocal axes of the conventional cell."]}, "run_times": {"relaxation_and_ground_state": ["The learned potential PET-MAD, first guess at the structure, which DFT may not use (66 atoms): 22 s on 4 vCPUs (AMD EPYC).", "r²SCAN+rVV10 single point, 2 runs (66 atoms, 16 k-points, spin-polarised): 25 to 27 s each on 16 vCPUs (AMD EPYC).", "r²SCAN+rVV10 relaxation, 4 runs (66 atoms): from 22 s (48 k-points, 2 steps) to 51 s (16 k-points, 12 steps) on 16 vCPUs (AMD EPYC), summing to 2.1 min.", "r²SCAN+rVV10 single point with band energies, 3 runs (66 atoms, 16 k-points): from 15 s (bands at 9 k-points) to 36 s (bands at 36 k-points) on 16 vCPUs (AMD EPYC), summing to 76 s.", "Together these used 69 vCPU-minutes."]}}